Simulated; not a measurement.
{"step": "CH3NC(CH2)NCH* → CH3NCCH2* + HCN*", "face": "Ru(10-11)", "about": "Part of a network of reactions for the thermal atomic layer deposition of Ru on itself. The slab was cut from the crystal at rev-vdW-DF2's lattice (a = 2.711, c = 4.276 Å), and is 6.5 Å thick, with its lowest 50% of atoms held. In rev-vdW-DF2 its surface energy is 10% above that of the lowest face that was tried, (0001). In rev-vdW-DF2's tests of this slab with Cl, CO and an adatom, a finer k-mesh than the energies' moved an energy of adsorption by up to 0.02 eV (1.0%), a wider cell (where the site was the same) by 0.008 eV (0.4%), and more held layers by 0.09 eV (4.8%), where the percentages are of those energies' mean size.", "method": "Plane-wave PAW DFT in our DFT code. rev-vdW-DF2 made the structures and vibrations, from starts that learned potentials proposed, and r²SCAN+rVV10, optB88-vdW and RPBE are single points on those structures. optB88-vdW is close kin to rev-vdW-DF2, so their agreement shows little, and RPBE has no dispersion, so it binds large fragments too weakly. A star marks what is adsorbed. Each fragment is alone in its cell on a clean face, where a film that grows is crowded and rough. Energies are electronic, with no zero-point energy unless they say so. The slab is Ru56, with its lowest 28 atoms held, in a cell of 0.93 nm² by 22.5 Å, with a dipole correction. Its k-mesh is 2×2 shifted for structures and 3×3 for energies, which are extrapolated from a Gaussian smearing of 0.2 eV. Each energy had a search for lower electronic states. rev-vdW-DF2's also tested for a magnet, and the other methods have spin only where it found one. Wavenumbers are with the slab held still, so by the reduced mass the stretch of a bond to one of its atoms is too low, by up to about half where that atom is much the lighter. Reactants and products are each at their lowest found, and apart, from runs that aren't among those timed here. Atoms count as bonded within 1.22 times the sum of their covalent radii plus 0.1 Å, and hollows of different stacking aren't told apart.", "search": "The learned potential PET-MAD began 18 scans and 40 guesses with the bonds half made, and refined the lowest, which it also tried at 24 other places. Another learned potential climbed from 32 copies of the lowest tops. DFT tried 3 of the lowest paths, and a lower one may exist. Moves between sites and conformers are taken to be faster than the step. One calculator jumped between all these structures, which is the likely cause of any warning on its trajectory's energy.", "known_errors": ["Against 15 barriers of small molecules on Ru, Rh, Ir and NiAl, derived from measurements (three are those of functionals that match molecular beams, one of them RPBE), the mean absolute error was 0.41 eV (46% of the mean size) in rev-vdW-DF2, 0.50 (55%) in r²SCAN+rVV10, 0.35 (39%) in optB88-vdW and 0.16 (18%) in RPBE. On average rev-vdW-DF2 put the 7 from the gas 0.56 eV (77%) too low, the 5 splittings on the surface 0.29 eV (31%) too low and the 3 recombinations 0.28 eV (22%) too high. In rev-vdW-DF2, 29 differences between them of over 0.2 eV (0.87 on average) were 58% off, and 86% had the right sign. So rev-vdW-DF2 missed our pass mark (0.2 eV and 25%, with differences under 50% off and 85% right in sign). RPBE met it. Trends between faces are barely tested. No measured case had a halogen, a precursor or a large ligand, or was on Mo or a silicide.", "A random 162 steps were searched again on PET-MAD alone, about three times as hard and from another seed. In rev-vdW-DF2 its top was over 0.1 eV lower (about 14% of a typical barrier) in 24, and that much higher in 11. Only 10 of the lower ones were converged saddles that lead to the products, and those were at most 0.5 eV lower.", "As a test of the program alone, VASP made r²SCAN+rVV10 single points on the same structures for 1099 steps of smaller fragments without spin. Its barriers differed from our DFT code's by a mean 0.004 eV (0.6% of their mean size), and by at most 0.03."], "outcome": "The top is a saddle that was converged on DFT's forces, with a negative curvature along its mode. DFT relaxations from its two sides gave the structures before and after it. Those could stop at 0.05 eV/Å, so either may be a shelf and no true minimum.", "top_above_the_reactants_eV": {"rev-vdW-DF2": 0.51, "r²SCAN+rVV10": 0.63, "optB88-vdW": 0.51, "RPBE": 0.52, "range": "0.12 eV, 22% of their mean size (0.12 eV without RPBE)"}, "reaction_energy_eV": {"rev-vdW-DF2": -0.98, "r²SCAN+rVV10": -0.99, "optB88-vdW": -0.99, "RPBE": -0.98, "range": "0.01 eV, 1% of their mean size (0.01 eV without RPBE)", "signs": "agree"}, "rates": {"about": "By transition-state theory, at kT/h over the highest in free energy of the top and the two sides, with no tunnelling, diffusion or count of equivalent paths. Where two fragments meet, a constant is per site, and is to be multiplied by both coverages. The adsorbate's atoms vibrate harmonically on a rigid slab, with imaginary modes and those under 50 cm⁻¹ raised to that, which understates the entropy of what is loosely bound.", "°C": [200, 300, 400], "forward": {"rev-vdW-DF2_zero_point_change_to_the_top_eV": -0.09, "rev-vdW-DF2_prefactor_over_the_top_at_300_°C_per_s": "1.8e+13", "log10_rate_constant_per_s": {"rev-vdW-DF2": [8.6, 9.5, 10.1], "r²SCAN+rVV10": [7.4, 8.5, 9.3], "optB88-vdW": [8.7, 9.5, 10.2], "RPBE": [8.6, 9.5, 10.1], "range": [1.3, 1.0, 0.9], "range_without_RPBE": [1.3, 1.0, 0.9]}}, "backward": {"rev-vdW-DF2_zero_point_change_to_the_top_eV": -0.03, "rev-vdW-DF2_prefactor_over_the_top_at_300_°C_per_s": "7.8e+12", "log10_rate_constant_per_s": {"rev-vdW-DF2": [-2.7, 0.0, 2.0], "r²SCAN+rVV10": [-4.1, -1.1, 1.0], "optB88-vdW": [-2.8, 0.0, 1.9], "RPBE": [-2.7, 0.0, 2.0], "range": [1.4, 1.1, 1.0], "range_without_RPBE": [1.4, 1.1, 1.0]}}}, "in_rev-vdW-DF2": {"apart": {"CH3NC(CH2)NCH*": "C to 3 Ru; N to 1 Ru; C to 1 Ru (×2); N to 2 Ru", "CH3NCCH2*": "C to 1 Ru; C to 2 Ru; N to 2 Ru", "HCN*": "C to 2 Ru; N to 2 Ru"}, "along_the_path": {"before": {"eV_against_the_top_on_the_structures_mesh": -0.33, "parting_N3–C4_Å": 1.43, "bonded": "C to 2 Ru; N to 2 Ru (×2); C to 1 Ru (×2)"}, "top": {"eV_against_the_top_on_the_structures_mesh": 0.0, "parting_N3–C4_Å": 1.83, "bonded": "C to 2 Ru (×2); N to 2 Ru (×2); C to 1 Ru"}, "after": {"eV_against_the_top_on_the_structures_mesh": -0.76, "parting_N3–C4_Å": 2.73, "bonded": "C to 2 Ru (×2); N to 2 Ru (×2); C to 1 Ru"}}, "at_the_top": {"bonds_to_the_slab_Å": {"C1–Ru(s)": [2.09, 2.14], "N3–Ru(s)": [2.06, 2.12], "C4–Ru(s)": [2.02, 2.53], "C5–Ru(s)": [2.22], "N8–Ru(s)": [2.17, 2.23]}, "own_bonds_Å": {"C1–N3": 1.39, "N3–C4": 1.83, "C4–C5": 1.46, "C4–N8": 1.38, "N8–C9": 1.47}, "bader_charge_e": -1.13, "bader_charges_e": {"C1": 0.08, "N3": -0.92, "C4": 0.36, "C5": -0.13, "N8": -1.03, "C9": 0.32}, "work_function_eV": {"clean": 5.2, "with_it": 4.34}, "d_band_centre_of_the_bonded_atoms_when_clean_eV": -1.38, "largest_move_of_a_slab_atom_Å": 0.12, "wavenumbers_cm-1": "428i 106 143 150 206 231 292 327 364 382 402 428 473 523 601 612 680 819 921 1003 1040 1071 1074 1104 1119 1269 1376 1387 1424 1432 2895 2923 2966 2988 3037 3041", "structure_Å": "C1 0.00 0.00 1.33; H2 0.10 -0.50 2.32; N3 -0.01 1.38 1.35; C4 1.49 2.43 1.51; C5 1.04 3.77 1.88; H6 1.73 4.33 2.52; H7 0.00 3.82 2.24; N8 2.74 1.88 1.70; C9 3.37 1.89 3.03; H10 2.90 1.12 3.66; H11 3.25 2.88 3.51; H12 4.44 1.67 2.92; Ru(s) 1.11 -0.83 -0.22; Ru(s) -1.52 -0.85 0.09; Ru(s) 1.08 1.88 -0.40; Ru(s) -1.57 1.90 0.10; Ru(s) 3.39 3.21 0.03; Ru(s) 1.07 4.56 -0.19; Ru(s) 3.34 0.55 0.09"}}, "run_times": ["a search for a fragment's poses with the learned potential PET-MAD (68 atoms): 495 s on 16 vCPUs (AMD EPYC).", "a search for a step's saddles with the learned potential PET-MAD (68 atoms): 426 s on 16 vCPUs (AMD EPYC).", "rev-vdW-DF2 search for a saddle and its ends in our DFT code, with the learned potential PET-MAD choosing the steps (68 atoms): 467 s on 16 vCPUs (AMD EPYC).", "rev-vdW-DF2 relaxation of a slab in our DFT code (56 atoms): 27 s on 16 vCPUs (AMD EPYC).", "rev-vdW-DF2 single point on a slab in our DFT code, with a search for lower electronic states, 3 runs (56 to 68 atoms): 19 to 218 s each on 16 vCPUs (AMD EPYC).", "r²SCAN+rVV10 single point on a slab in our DFT code, with a search for lower electronic states, 2 runs (56 to 68 atoms): 134 to 143 s each on 16 vCPUs (AMD EPYC).", "optB88-vdW single point on a slab in our DFT code, with a search for lower electronic states, 2 runs (56 to 68 atoms): 45 to 59 s each on 16 vCPUs (AMD EPYC, Intel Xeon).", "RPBE single point on a slab in our DFT code, with a search for lower electronic states, 2 runs (56 to 68 atoms): 37 to 65 s each on 16 vCPUs (Intel Xeon).", "searches for saddles and their ends with a learned potential, and not DFT (68 atoms): 19 s on one shared H100.", "rev-vdW-DF2 force constants of an adsorbate by finite differences in our DFT code, 2 runs (68 atoms): 602 to 1,213 s each on 16 vCPUs (Intel Xeon)."]}